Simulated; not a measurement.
{"formula": "Nb2S3", "space_group": "P2_1/m", "property": "relaxed structure and formation energy", "method": {"name": "r²SCAN", "program": "dft", "known_error": "On compounds other than oxides and halides in our tests, it missed measured formation enthalpies by 0.06 eV per atom and volumes by 1.6% on average. Its competing phases and elements may have used any of our builds. Put on one zero, their energies agreed within 0.13 meV per atom in nine of ten, but about one magnetic run in fifty ended in another state."}, "notes": ["A learned potential took the relaxation's first steps, and DFT finished it. No distortion of lower symmetry was looked for, except any that an order of spins or orbitals brings, so the crystal may be unstable against one.", "The hull is built from a list of measured and predicted phases of these elements, in the same method. Most of those were relaxed by a learned potential and then loosely by DFT, which in a few left the potential's cell as it was.", "In our tests the cohesive energies of 22 transition metals missed by 0.4 eV per atom on average, and a compound carries its elements' errors in proportion.", "The states at the Fermi level are averaged over about 0.1 eV.", "A label such as Nb1 counts that element's sites, in the structure's order.", "The formation energy is relative to bcc Nb and orthorhombic S₈."], "caution": "Some of these results are doubtful; see the notes after them.", "values": {"formation_energy_eV_per_atom": -1.261, "energy_above_hull_meV_per_atom": 80, "cohesive_energy_eV_per_atom": 5.61, "band_gap_eV": 0.0, "states_at_fermi_level_per_eV_per_atom": 0.43, "unenhanced_sommerfeld_coefficient_mJ_per_K2_per_mol_of_atoms": 1.01, "density_g_per_cm3": 5.14, "volume_Å3_per_atom": 18.21, "magnetic_order": "ferromagnetic", "kind_of_order_is_decided_in_this_method": false, "net_moment_μB_per_formula_unit": 0.15, "dimensions_of_bonding": 3, "is_polar": false, "nearest_neighbours_Å": {"Nb–S": 2.39}, "neighbours": {"Nb1": "6 S at 2.39 to 2.63 Å and 5 Nb (2 at 3.06, 1 at 3.25 and 2 at 3.38 Å) [NbS₆ octahedron, uneven bonds, angles 80 to 101°]", "Nb2": "6 S at 2.44 to 2.80 Å and 3 Nb (2 at 2.89 and 1 at 3.25 Å) [NbS₆ octahedron, uneven bonds, angles 77 to 108°]", "S1": "4 Nb (2 at 2.44, 1 at 2.45 and 1 at 2.61 Å)", "S2": "3 Nb (1 at 2.39 and 2 at 2.43 Å)", "S3": "5 Nb (2 at 2.62, 2 at 2.63 and 1 at 2.80 Å)"}, "lowest_mixture_of_other_formulas": [{"formula": "Nb5S8", "space_group": "P312", "share_of_atoms": 0.65, "formation_energy_eV_per_atom": -1.313, "structure_is_from": "the Materials Project"}, {"formula": "Nb3S4", "space_group": "P6_3/m", "share_of_atoms": 0.35, "formation_energy_eV_per_atom": -1.303, "structure_is_from": "the Materials Project"}], "energy_above_that_mixture_meV_per_atom": 49}, "measured": ["Measured on Nb2S3 (phase not stated): density 6 g/cm³ (x-ray).", "Measured on Nb2S3 (phase not stated): density 5.9 g/cm³ (pycnometry)."], "structure": {"cell": {"a": 6.225, "b": 3.377, "c": 8.883, "beta": 102.77}, "sites": [["Nb", "2e", 0.1207, 0.25, 0.1362], ["Nb", "2e", 0.3145, 0.25, 0.5077], ["S", "2e", 0.5224, 0.25, 0.3031], ["S", "2e", 0.7377, 0.25, 0.0131], ["S", "2e", 0.9625, 0.25, 0.6565]], "relaxed_in": "r²SCAN", "before_relaxation": {"source": "a calculated one from the Open Quantum Materials Database", "space_group": "P2_1/m", "cell": {"a": 6.271, "b": 3.33, "c": 8.903, "beta": 102.88}, "sites": [["Nb", "2e", 0.1174, 0.25, 0.1378], ["Nb", "2e", 0.3106, 0.25, 0.5065], ["S", "2e", 0.5198, 0.25, 0.3018], ["S", "2e", 0.7346, 0.25, 0.0141], ["S", "2e", 0.9695, 0.25, 0.656]]}}, "notes_on_the_results": {"notes": ["Through its 6 S, Nb1 shares a face with 1 Nb, edges with 4 Nb, and corners with 6 Nb (Nb–S–Nb 126 to 129°). Through its 6 S, Nb2 shares a face with 1 Nb, edges with 6 Nb, and corners with 6 Nb (Nb–S–Nb 126 to 129°).", "The crystal lies 80 meV per atom above another structure of this formula, one from our own calculations in space group P6_322. That structure has a formation energy of −1.341 eV per atom and 18.6 Å³ per atom, and is listed with 20 atoms in its primitive cell. On its own mesh of k-points, that structure's gap is 0.4 eV in r²SCAN (a full calculation may find another magnetic order, and a gap that differs by about 1 eV).", "The relaxed crystal is itself among the listed phases, one built by analogy with a form of Nb₂Se₃.", "The magnetic order is undecided, since the lowest states are too close to rank with confidence. DFT often gives a metal weak moments that the real one lacks, so this one's may not be real."]}, "run_times": {"relaxation_and_ground_state": ["The learned potential PET-MAD, first guess at the structure, which DFT may not use (10 atoms): 13 s on 4 vCPUs (AMD EPYC).", "r²SCAN single point, 2 runs (10 atoms): 8 s (168 k-points, light settings) and 12 s (48 k-points, spin-polarised) on 4 vCPUs (AMD EPYC).", "r²SCAN single point, 13 runs: from 6 s (10 atoms, 168 k-points, spin-polarised, light settings) to 21 s (20 atoms, 108 k-points, spin-polarised, light settings) on 16 vCPUs (AMD EPYC), summing to 2.3 min.", "r²SCAN relaxation, 3 runs (10 atoms): from 10 s (480 k-points, 5 steps) to 30 s (210 k-points, spin-polarised, 10 steps) on 16 vCPUs (AMD EPYC), summing to 51 s.", "r²SCAN single point with band energies (10 atoms, 480 k-points, bands at 351 k-points, spin-polarised): 23 s on 16 vCPUs (AMD EPYC).", "Together these used 59 vCPU-minutes."]}}